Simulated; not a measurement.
{"formula": "Ti4O7", "space_group": "P1", "property": "the gap and the moments in HISS, a hybrid with two range separations", "method": {"name": "a middle-range hybrid, starting from the crystal as relaxed in r²SCAN+U (U = 1.4 eV on Ti)", "program": "dft", "run_in": "HISS", "in_general": "HISS has exact exchange only at middle range (Lucero et al., 2012). Spin–orbit coupling and zero-point motion are left out. Allowing for those, in our tests it usually beat HSE06 in main-group semiconductors above 1.5 eV (tetrahedral ones mostly within 0.3), copper and silver halides, and wide-gap ionic crystals, though there it stays too narrow. Narrower gaps were too wide, and transition-metal oxides' by up to 3 eV. The DFT code gives the levels and the moments, and our own scripts find the band edges among them.", "caveats": ["The authors of HISS fitted its three parameters partly to the band gaps of a small set of solids, and this crystal may have been among them."]}, "notes": ["The DFT code calculated the crystal as relaxed in r²SCAN+U, with no atom moved and in its magnetic order, in HISS, which has exact exchange only at middle range, on PBE: at most 36%, where two electrons are 0.8 Å apart, and none where they meet or are far apart."], "structure": {"cell": {"a": 5.651, "b": 6.948, "c": 7.138, "alpha": 63.92, "beta": 71.25, "gamma": 75.47}, "sites": [["Ti", "1a", 0, 0, 0], ["Ti", "1a", 0.0019, 0.9982, 0.5052], ["Ti", "1a", 0.4323, 0.7323, 0.3201], ["Ti", "1a", 0.4498, 0.7482, 0.8139], ["Ti", "1a", 0.5157, 0.2787, 0.6556], ["Ti", "1a", 0.5365, 0.2651, 0.1543], ["Ti", "1a", 0.8978, 0.4734, 0.6713], ["Ti", "1a", 0.9143, 0.467, 0.1715], ["O", "1a", 0.0903, 0.701, 0.4903], ["O", "1a", 0.1259, 0.8873, 0.7602], ["O", "1a", 0.176, 0.2583, 0.7915], ["O", "1a", 0.2561, 0.4642, 0.0498], ["O", "1a", 0.3323, 0.8284, 0.0657], ["O", "1a", 0.3738, 0.0242, 0.3201], ["O", "1a", 0.5115, 0.4273, 0.3369], ["O", "1a", 0.5412, 0.5962, 0.6147], ["O", "1a", 0.6303, 0.9782, 0.6531], ["O", "1a", 0.6876, 0.2038, 0.8976], ["O", "1a", 0.7431, 0.5399, 0.9384], ["O", "1a", 0.802, 0.7434, 0.1792], ["O", "1a", 0.8828, 0.1532, 0.2176], ["O", "1a", 0.9146, 0.3208, 0.4752]], "relaxed_in": "r²SCAN+U (U = 1.4 eV on Ti)", "starting_structure": "a measured one from the Crystallography Open Database"}, "values": {"band_gap_by_HISS_in_eV": 2.11, "excess_of_the_least_direct_gap_over_the_band_gap_by_HISS_in_eV": 0.02}, "notes_on_the_results": {"notes": ["Band gap (HISS): 2.11 eV, indirect. The least direct gap is 2.13 eV. That is in the zone of the magnetic cell, which is twice as large as the crystal's primitive cell and folds its bands. r²SCAN+U's own gap is 0.64 eV, and its least direct gap is 0.66 eV.", "Moments in HISS: Ti7 0.63 (0.51 before), Ti5 0.64 (0.56 before), Ti1 0.69 (0.61 before), Ti2 0.67 (0.60 before) μB, with a net moment of 0.00 μB per formula unit."]}, "run_times": {"this_calculation": ["HISS single point with band energies (44 atoms, 18 k-points, bands at 8 k-points, spin-polarised): 15 min on 32 vCPUs (AMD EPYC)."]}}